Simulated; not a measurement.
{"molecule": "LuCl3", "what": "The cross section and rate for the ionisation of lutetium trichloride by electrons, with its polarisability, in the gas", "formula": "Cl3Lu", "about": "Each species is calculated as one molecule in vacuum, in its lowest form found. Molecules are chosen to fill series, and some have never been made.", "series": ["The ions of MCl3, in the gas", "The ions of LuX3, in the gas", "The ions of LuClₙ, in the gas"], "method": {"structure": "The lowest form found of the neutral, a singlet, from starts that the learned potential OrbMol-v2 proposed. It was relaxed in ωB97X-D3(BJ), in PySCF.", "cross_section": "The binary-encounter-Bethe (BEB) model of Kim and Rudd (Phys. Rev. A 50, 3954), a formula with no fitted constant, on the binding and kinetic energies of Hartree–Fock orbitals from PySCF 2.15.1. Those are in def2-TZVP. The level with the largest share (95%) of the orbital that ωB97X-D3(BJ)'s ion lacks is moved to ωB97M-V's vertical ionisation energy, as is any that lies above that, and the others keep Hartree–Fock's energies, which are often too deep. The rates depend strongly on those levels, so they're rougher than the peak. It's the total over all the ions that a collision gives, but leaves out excitation followed by autoionisation. Orbitals of like energies are listed together. Atoms beyond Ne have that basis uncontracted, and SBKJC core potentials, after Huo and Kim (Chem. Phys. Lett. 319, 576). Ionisation from those cores is left out. Lu has def2's core potential.", "on_G₀W₀'s_levels": "The same sum, on ωB97X-D3(BJ)'s orbitals in that basis, with their binding energies from PySCF's G₀W₀ (density-fitted, by analytic continuation), and with no level moved. Each estimates a band of the photoelectron spectrum, without spin–orbit coupling, though beyond about 20 eV a real band often breaks up into satellites. Levels that DFT puts deeper than 40 eV only keep DFT's energies, and are marked so. A level's make-up is Löwdin's, in the free atoms' orbitals.", "dipole_and_polarisability": "ωB97M-V without its VV10 term, in PySCF, with all electrons in x2c-TZVPPall and diffuse functions. The polarisability is the electronic part alone, from the dipole in small static fields."}, "checks_against_measurements": ["On 1 measured peak cross section of a transition metal's compound, BEB on Hartree–Fock's levels is off by 0.30 Å² (2.0%), but that is too few to judge. BEB on G₀W₀'s levels is off by 9.7%.", "The rates, and the cross sections away from the peak, aren't checked.", "On 23 measured first photoelectron bands of transition metals' compounds (mostly closed shells), G₀W₀ is off by a mean of 0.25 eV (2.6%) and at most 0.7 eV, which passes the limit of 5% that was set beforehand. Their deeper levels aren't checked.", "On 16 measured polarisabilities (of hydrides, halides, three metallocenes and OsO4), ωB97M-V is off by a mean of 0.31 Å³ (3.6%), which passes the limit of 6% that was set beforehand, as do its trends. It had no case like this one, so this counts as unchecked."], "vertical_ionisation_energy_eV": {"ωB97M-V": 11.57, "PBE0-D3(BJ)": 11.01, "r²SCAN-D4": 10.7, "B2GP-PLYP-D3(BJ)": 11.39, "CCSD(T)": 11.71}, "Hartree–Fock_orbitals_[binding_eV,kinetic_eV,electrons]": [[12.4, 24.9, 2, "moved to the ionisation energy"], [12.8, 24.0, 10], [13.5, 29.1, 4], [14.3, 28.3, 2], [25.8, 848.6, 14], [28.9, 22.7, 6], [40.8, 97.7, 6], [76.2, 103.6, 2], [182.6, 688.7, 10], [370.1, 289.9, 6], [555.4, 230.6, 2]], "BEB_cross_section_Å²": {"12 eV": 0.0448, "15 eV": 1.54, "20 eV": 4.82, "30 eV": 8.79, "50 eV": 12.0, "70 eV": 12.7, "100 eV": 12.3, "200 eV": 9.87, "500 eV": 6.04, "1000 eV": 3.82}, "its_peak": {"eV": 73, "Å²": 12.7}, "BEB_rate_coefficient_for_Maxwellian_electrons_m³_per_s": {"kT = 2 eV": {"value": 1.9e-16, "with_the_methods'_highest_and_lowest_ionisation_energies": [1.8e-16, 2.2e-16]}, "kT = 3 eV": {"value": 2e-15, "with_the_methods'_highest_and_lowest_ionisation_energies": [2e-15, 2.3e-15]}, "kT = 5 eV": {"value": 1.6e-14, "with_the_methods'_highest_and_lowest_ionisation_energies": [1.6e-14, 1.7e-14]}, "kT = 10 eV": {"value": 8.7e-14, "with_the_methods'_highest_and_lowest_ionisation_energies": [8.6e-14, 9e-14]}}, "on_G₀W₀'s_levels": {"G₀W₀_levels_[binding_eV,kinetic_eV,electrons,make-up]": [[11.7, 28.8, 2, "99% Cl 3p"], [12.2, 26.1, 10, "93% Cl 3p"], [12.8, 31.0, 4, "83% Cl 3p"], [13.4, 35.3, 2, "85% Cl 3p"], [17.7, 849.2, 14, "100% Lu 4f"], [24.3, 19.2, 4, "91% Cl 3s"], [24.6, 16.5, 2, "84% Cl 3s"], [37.7, 100.3, 6, "98% Lu 5p"], [68.9, 107.5, 2, "99% Lu 5s", "DFT's"], [158.5, 696.5, 10, "100% Lu 4d", "DFT's"], [335.3, 287.2, 6, "100% Lu 4p", "DFT's"], [515.1, 231.0, 2, "100% Lu 4s", "DFT's"]], "BEB_cross_section_Å²": {"12 eV": 0.0254, "15 eV": 2.08, "20 eV": 5.5, "30 eV": 9.89, "50 eV": 13.4, "70 eV": 14.1, "100 eV": 13.7, "200 eV": 11.0, "500 eV": 6.83, "1000 eV": 4.38}, "its_peak": {"eV": 73, "Å²": 14.1}, "BEB_rate_coefficient_for_Maxwellian_electrons_m³_per_s": {"kT = 2 eV": 2.5e-16, "kT = 3 eV": 2.5e-15, "kT = 5 eV": 1.8e-14, "kT = 10 eV": 9.9e-14}, "agreement": "Its first level, at 11.72 eV, is 1% above ωB97M-V's vertical ionisation energy. Its peak is 11% above that on Hartree–Fock's levels, and its rate at kT = 3 eV is 24% above theirs."}, "in_ωB97M-V": {"dipole_moment_D": 0.01, "mean_polarisability_Å³": 11.4}, "atoms_in_ωB97X-D3(BJ)_Å": "Lu 0.000 0.000 0.000; Cl 0.767 1.711 1.473; Cl 0.113 -2.287 0.665; Cl -0.874 0.578 -2.142", "run_times": ["ωB97X-D3(BJ) relaxations of a neutral species, with its vibrations, and its single points in four functionals and with spin–orbit coupling, and its ions at that structure, its Hartree–Fock orbitals and its dipole in small fields, in PySCF (4 atoms): 631 s on 4 vCPUs (AMD EPYC).", "ωB97X-D3(BJ) single points of a neutral and its cation, with the neutral's Hartree–Fock orbitals and G0W0 levels, in PySCF (4 atoms): 148 s on 4 vCPUs (AMD EPYC)."]}